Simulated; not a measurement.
{"formula": "V2AlC", "space_group": "P6_3/mmc", "property": "sound speeds, the Debye temperature, and rough estimates of the thermal conductivity", "method": {"name": "Christoffel's equation for sound, starting from the crystal as relaxed in OFR2", "program": "VASP 6.6.1", "run_in": "OFR2", "by_quantity": ["Debye temperature, longitudinal speed of sound, transverse speed of sound: OFR2, from the elastic constants"], "in_general": "The elastic constants, from strained cells in the ground state's own method, give the speeds and the Debye temperature. Cahill's model gives the conductivity of a glass, and Slack's formula a rough one for the crystal, with no scattering calculated and the anharmonicity guessed from Poisson's ratio. In our test on 51 measured crystals, with r²SCAN's elastic constants, Slack's was typically off by a factor of 2.6, either way. The ground state's own program gives the stresses. Our own scripts fit the elastic constants to them, and apply the published formulas."}, "structure": {"cell": {"a": 2.882, "c": 13.073}, "sites": [["V", "4f", "1/3", "2/3", 0.586], ["Al", "2c", "1/3", "2/3", 0.25], ["C", "2a", 0, 0, 0]], "relaxed_in": "OFR2", "starting_structure": "a calculated one from the Materials Project"}, "values": {"longitudinal_sound_speed_of_a_polycrystal_in_km/s": 8.58, "shear_sound_speed_of_a_polycrystal_in_km/s": 5.23, "Debye_mean_of_the_sound_speeds_in_km/s": 5.77, "highest_sound_speed_in_any_direction_in_km/s": 8.82, "lowest_sound_speed_in_any_direction_in_km/s": 4.83, "acoustic_impedance_of_a_polycrystal_in_MRayl": 42.7, "Debye_temperature_from_the_elastic_constants_in_K": 755, "least_lattice_thermal_conductivity_at_300_K_by_Cahill's_model_in_W/(m_K)": 1.48, "lattice_thermal_conductivity_at_300_K_by_Slack's_formula_in_W/(m_K)": null}, "notes_on_the_results": {"notes": ["Sound, from the elastic constants by VASP's OFR2: in a polycrystal 8.58 km/s lengthwise and 5.23 in shear, from a bulk modulus of 185 GPa, a shear modulus of 136 GPa and a density of 4.97 g/cm³. Its acoustic impedance is 42.7 MRayl.", "The three waves' speeds in km/s are 8.36, 5.61 and 5.13 along a; 8.32, 5.61 and 5.61 along c. Over all directions they range from 4.83 to 8.82.", "Debye temperature: 755 K, from a mean speed of 5.77 km/s, which is over the single crystal's directions and weights the slowest waves most.", "Cahill's model gives 1.48 W/(m K) at 300 K for the conductivity that its lattice would have as a glass, which is roughly the least that it could have.", "In OFR2 it is a metal, whose electrons carry and scatter heat, so Slack's estimate is left out."]}, "run_times": {"this_calculation": ["The learned potential PET-OMat, finite-difference Hessian to precondition DFT's relaxation, 4 runs (8 atoms): 11 to 12 s each on 4 vCPUs (AMD EPYC), summing to 46 s.", "VASP, OFR2 relaxation in a fixed cell for the elastic constants, 2 runs (8 atoms, 3,174 k-points, 3 steps): 7.8 to 13 min each on 16 vCPUs (AMD EPYC).", "VASP, OFR2 relaxation in a fixed cell for the elastic constants, 2 runs (8 atoms, 3,174 k-points, 3 steps): 28 to 32 min each on 32 vCPUs (AMD EPYC).", "Together these used 38 vCPU-hours."]}}